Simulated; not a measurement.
{"formula": "Rb(O2)3", "space_group": "C2/c", "property": "effective masses", "method": {"name": "r²SCAN without spin–orbit coupling or phonons, as the bare bands' conductivity masses, averaged over each edge's carriers at 300 K", "program": "The DFT code and BoltzTraP2 26.3.1", "known_error": "We have no test on magnets or on bands as narrow as its holes', whose masses depend strongly on the functional, and whose real carriers often hop as small polarons."}, "notes": ["A carrier's mass is the harmonic mean over directions.", "The distance to the next band is the least at one k-point, among the states within 0.1 eV of the edge.", "The moments are held in their order, which a real crystal may have lost at 300 K. Another order, even of nearly the same energy, can halve or double a heavy mass.", "Values are capped at 50 mₑ. A heavier mass is only rough, and the interpolation's noise can make it far too light.", "The remaining notes are on the crystal's structure and ground state.", "Where the moments lie on non-metals, the gap in r²SCAN can be far narrower than a hybrid functional's.", "r²SCAN can choose the wrong magnetic order, or give one to a crystal that really has none."], "caution": "Some of these results are doubtful; see the notes after them.", "structure": {"cell": {"a": 8.315, "b": 5.615, "c": 9.908, "beta": 67.71}, "sites": [["Rb", "4e", 0, 0.0824, 0.25], ["O", "8f", 0.1161, 0.2945, 0.9293], ["O", "8f", 0.2374, 0.1823, 0.4551], ["O", "8f", 0.4079, -0.0587, 0.6548]], "relaxed_in": "r²SCAN", "starting_structure": "a calculated one, made by putting other elements into a structure from the Materials Project or the Crystallography Open Database and relaxing it with the learned potential PET-OMat"}, "values": {"electron_mass_mₑ": 2.1, "electron_masses_by_direction_mₑ": {"at 8° from the normal to the bc plane": 0.95, "at 8° from c": 4.1, "along b": 9.4}, "electron_density_of_states_mass_mₑ": 2.5, "effective_density_of_conduction_states_at_300_K_per_cm3": 1e+20, "distance_to_the_next_conduction_band_of_its_spin_eV": 0.05, "hole_mass_mₑ": 8.0, "hole_masses_by_direction_mₑ": {"at 6° from a": 3.2, "at 6° from the normal to the ab plane": 21, "along b": "over 50"}, "hole_density_of_states_mass_mₑ": 15, "effective_density_of_valence_states_at_300_K_per_cm3": 1.4e+21, "distance_to_the_next_valence_band_of_its_spin_eV": 0.0}, "ground_state": {"method": "r²SCAN", "program": "dft", "energy_above_hull_meV_per_atom": 0, "magnetic_order": "antiferromagnetic"}, "notes_on_the_results": {"notes": ["Holes: 3.17 mₑ at 6° from a, 20.8 at 6° from the normal to the ab plane and 88 along b, with a harmonic mean of 8.00. Their density-of-states mass, with all bands and valleys, is 14.5 mₑ. At the edge's own wavevector, the next band of its spin lies 0.02 eV lower. Among the states within 0.1 eV of the edge, that vertical distance falls to zero.", "The gap of these bands, 0.17 eV, is well under HSE06's, 0.49, so their edges may be other states than the real ones, or have other shapes.", "The magnetic cell is twice as large as the crystal's primitive cell. That folds the bands, so the next band can be the same one, brought from another wavevector.", "The remaining notes are on the crystal's structure and ground state.", "The crystal's relaxation moved far from the starting structure."]}, "run_times": {"this_property": ["r²SCAN single point with band energies, 6 runs (28 atoms, 100 k-points, spin-polarised): from 22 s (bands at 42 k-points) to 1.7 min (bands at 320 k-points) on 16 vCPUs, summing to 4.9 min.", "BoltzTraP2, band interpolation and Boltzmann transport (28 atoms, 10 bands, 572 irreducible k-points): 15 s on 4 vCPUs (AMD EPYC).", "Together these used 79 vCPU-minutes."]}}